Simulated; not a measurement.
{"material": "amorphous Ga₂O₃", "defect": "Te in place of Ga", "method": "These results are calculated by density functional theory, in the hybrid HSE06 unless a key names another functional. The film is modelled by 6 periodic cells, with no surface, which were chosen from 8 for a low energy and a wide gap. First the learned potential PET-MAD-S 1.6 quenched them from the melt at about 50 K/ps, with springs to keep hot anions from pairing. r²SCAN then aged each by keeping whichever of over 100 local disturbances lowered it, and r²SCAN+rVV10 relaxed it to zero stress. Plain r²SCAN then relaxed its atoms once more. Each site is a random Ga atom of a cell. The film only relaxes about the defect, and isn't melted or annealed with it, so an impurity that was there during growth may be bonded otherwise. Our plane-wave PAW DFT code relaxed each charge at fixed volume and spin, first in r²SCAN (500 eV) from distorted starts and from the neighbouring charges' structures, and then in HSE06 (450 eV) from the best of those, at the k-point (¼, ¼, ¼), with Γ too for the band edges. Spin–orbit coupling and zero-point motion are left out. Charged cells have Kumagai and Oba's correction, and vertical levels that of Gake et al., both in our own code, with the film's dielectric constants from perturbation theory in r²SCAN, at Γ in one to three of its cells.", "known_error": "In our tests, mostly on vacancies, H and main-group guests in oxides and nitrides, a site's thermodynamic level in HSE06 moved by 0.05 eV in VASP at the same structures (root mean square), by 0.2 in a cell four times as large, and by 0.2 with 60% more starts, which moved a mean of six sites by 0.1. Most hardly moved, and a few by 1 eV or more. Those starts moved HSE06's vertical levels by 0.4 eV, and formation energies in both HSE06 and r²SCAN by 0.2, apart from two sites in Si₃N₄. Where we compared them, HSE06's gaps of such cells lay from about 1.5 eV under measured ones (SiO₂ and AlN) to about 1 over (Nb₂O₅), so whether a level near an edge is in a real film's gap isn't settled.", "check_against_measurements": "In HSE06, eleven vertical levels in amorphous oxides were 0.9 eV from measured absorption, photoemission and detrapping energies (root mean square), which misses our bar of 0.6, though an absorption also has the attraction that these leave out. The error in a change was 1.2 eV, against 2.1 for predicting none. HSE06's thermodynamic levels in two silicate glasses failed against redox potentials in melts: under 80% of pairs were in order, and changes were worse than predicting none. A melt compensates each charge and these cells don't, and the errors follow the defect's charge, by about 1 eV for each unit.", "definitions": "A level is the Fermi level at which two relaxed charges are equal in energy, whatever barrier lies between them. A vertical level keeps the atoms of its first charge, and has no attraction between electron and hole. Each method's edges are its own highest filled and lowest empty levels of the same cell with nothing added. They can be tail states, and they and the film's own traps can lie on the miscoordinated atoms that a fast quench leaves. U is the level at which a charge gains an electron less that at which it loses one. It is given only at sites where every carrier is on or beside the defect, and the spin on the Te changes in both steps with no bond between anions made or broken, so its mean needn't be the difference of the mean levels. A carrier counts as spread if under about half of it lies in a sphere of 15 atoms' volume. So small a cell can't hold a shallow, hydrogen-like state. A state with no unpaired electron is spin-restricted. Each method has its own state of each charge, which is the lowest that it found, except that one with a spread carrier has to be 0.7 eV lower to count, and one with a carrier trapped elsewhere 0.5 eV. Charges that weren't tried can be lower, as the film itself can trap further carriers. A bond is any contact within 0.45 Å of the covalent radii's sum that no third atom bridges at over 80°. Formation energies have the Fermi level at the method's own valence edge, and exchange atoms with trigonal Te and α-Ga. They leave out what the glass itself gained, where undoing the defect shows a gain. If the Te held all the change, its formal valence would be the charge plus 3.", "charges_tried": ["+3", "+2", "+1", "0"], "sites": 6, "levels": [{"charges": "+3/+2", "above_valence_edge_in_hse06_ev": {"mean": 2.11, "standard_deviation": 0.47, "sites": 6}, "below_conduction_edge_in_hse06_ev": {"mean": 1.64, "standard_deviation": 0.5, "sites": 6}, "above_valence_edge_by_site_in_hse06_ev": [2.03, 1.6, 1.55, 2.23, 2.62, 2.62], "above_valence_edge_in_r2scan_ev": {"mean": 1.17, "standard_deviation": 0.46, "sites": 6}}, {"charges": "+2/+1", "above_valence_edge_in_hse06_ev": {"mean": 1.19, "standard_deviation": 0.36, "sites": 6}, "below_conduction_edge_in_hse06_ev": {"mean": 2.56, "standard_deviation": 0.42, "sites": 6}, "above_valence_edge_by_site_in_hse06_ev": [0.89, 1.02, 0.71, 1.54, 1.5, 1.49], "above_valence_edge_in_r2scan_ev": {"mean": 0.4, "standard_deviation": 0.36, "sites": 6}}, {"charges": "+1/0", "above_valence_edge_in_hse06_ev": {"mean": 4.12, "standard_deviation": 0.2, "sites": 6}, "below_conduction_edge_in_hse06_ev": {"mean": -0.37, "standard_deviation": 0.21, "sites": 6}, "above_valence_edge_by_site_in_hse06_ev": [4.09, 4.42, 4.0, 4.11, 4.25, 3.85], "above_valence_edge_in_r2scan_ev": {"mean": 3.19, "standard_deviation": 0.22, "sites": 6}, "notes_on_hse06": ["At all 6 sites it lies above the conduction edge, so charge 0 is at best metastable.", "At 1 of the 6 sites the spin changes on the atoms beside the Te, and hardly on the Te itself."]}, {"charges": "+3/+1", "above_valence_edge_in_hse06_ev": {"mean": 1.65, "standard_deviation": 0.4, "sites": 6}, "below_conduction_edge_in_hse06_ev": {"mean": 2.1, "standard_deviation": 0.44, "sites": 6}, "above_valence_edge_by_site_in_hse06_ev": [1.46, 1.31, 1.13, 1.89, 2.06, 2.05], "above_valence_edge_in_r2scan_ev": {"mean": 0.78, "standard_deviation": 0.4, "sites": 6}}], "vertical_levels": [{"from_charge": "+3", "to_charge": "+2", "above_valence_edge_in_hse06_ev": {"mean": 3.19, "standard_deviation": 0.06, "sites": 2}, "below_conduction_edge_in_hse06_ev": {"mean": 0.57, "standard_deviation": 0.01, "sites": 2}, "above_valence_edge_by_site_in_hse06_ev": [null, 3.15, 3.23, null, null, null], "notes_on_hse06": ["At 4 of the 6 sites there is no value, as a carrier lay away from the defect, the orbital nearest the gap wasn't the defect's, the changed state wasn't found on it, or a calculation failed. The mean leaves such sites out."]}, {"from_charge": "+2", "to_charge": "+3", "above_valence_edge_in_hse06_ev": {"mean": 0.2, "standard_deviation": 0.55, "sites": 6}, "below_conduction_edge_in_hse06_ev": {"mean": 3.55, "standard_deviation": 0.58, "sites": 6}, "above_valence_edge_by_site_in_hse06_ev": [0.1, -0.46, -0.42, 0.47, 0.76, 0.74], "notes_on_hse06": ["At 2 of the 6 sites it lies within the valence band."]}, {"from_charge": "+2", "to_charge": "+1", "above_valence_edge_in_hse06_ev": {"mean": 2.85, "standard_deviation": 0.37, "sites": 6}, "below_conduction_edge_in_hse06_ev": {"mean": 0.9, "standard_deviation": 0.4, "sites": 6}, "above_valence_edge_by_site_in_hse06_ev": [2.83, 2.43, 2.39, 3.01, 3.21, 3.23]}, {"from_charge": "+1", "to_charge": "+2", "above_valence_edge_in_hse06_ev": {"mean": -0.06, "standard_deviation": 0.17, "sites": 5}, "below_conduction_edge_in_hse06_ev": {"mean": 3.79, "standard_deviation": 0.19, "sites": 5}, "above_valence_edge_by_site_in_hse06_ev": [null, -0.15, -0.3, 0.06, 0.12, -0.05], "notes_on_hse06": ["At 1 of the 6 sites there is no value, as a carrier lay away from the defect, the orbital nearest the gap wasn't the defect's, the changed state wasn't found on it, or a calculation failed. The mean leaves such sites out.", "At 3 of the 6 sites it lies within the valence band."]}, {"from_charge": "0", "to_charge": "+1", "above_valence_edge_in_hse06_ev": {"mean": 2.08, "standard_deviation": 0.24, "sites": 6}, "below_conduction_edge_in_hse06_ev": {"mean": 1.67, "standard_deviation": 0.28, "sites": 6}, "above_valence_edge_by_site_in_hse06_ev": [1.69, 1.95, 2.27, 2.27, 2.28, 2.04]}], "u_by_charge_in_hse06_ev": {"+2": {"mean": -0.92, "standard_deviation": 0.25, "sites": 6}, "+1": {"mean": 3.04, "standard_deviation": 0.36, "sites": 5}}, "states_in_hse06": [{"charge": "+3", "sites_where_it_is_the_lowest_of_the_charges_tried_somewhere_in_the_gap": 6, "sites_by_unpaired_electrons": {"0": 6}, "bonds_of_the_added_Te": {"O": {"mean_number": 5.7, "mean_length_angstrom": 1.91}}, "formation_energy_in_r2scan_ev": {"mean": 0.31, "standard_deviation": 0.62, "sites": 6}}, {"charge": "+2", "sites_by_where_its_carriers_lie": {"on or beside the defect": 6}, "sites_where_it_is_the_lowest_of_the_charges_tried_somewhere_in_the_gap": 0, "sites_by_unpaired_electrons": {"1": 6}, "sites_by_element_with_most_spin": {"Te": 5, "O": 1}, "spin_on_the_added_Te_where_the_state_has_unpaired_electrons": {"mean": 0.27, "standard_deviation": 0.03, "sites": 6}, "bonds_of_the_added_Te": {"O": {"mean_number": 5.5, "mean_length_angstrom": 2.02}}, "formation_energy_in_r2scan_ev": {"mean": 1.48, "standard_deviation": 0.4, "sites": 6}}, {"charge": "+1", "sites_by_where_its_carriers_lie": {"on or beside the defect": 6}, "sites_where_it_is_the_lowest_of_the_charges_tried_somewhere_in_the_gap": 6, "sites_by_unpaired_electrons": {"0": 6}, "bonds_of_the_added_Te": {"O": {"mean_number": 4.7, "mean_length_angstrom": 2.05}}, "formation_energy_in_r2scan_ev": {"mean": 1.88, "standard_deviation": 0.42, "sites": 6}}, {"charge": "0", "sites_by_where_its_carriers_lie": {"on or beside the defect": 6}, "sites_where_it_is_the_lowest_of_the_charges_tried_somewhere_in_the_gap": 0, "sites_by_unpaired_electrons": {"1": 6}, "sites_by_element_with_most_spin": {"Te": 5, "Ga": 1}, "spin_on_the_added_Te_where_the_state_has_unpaired_electrons": {"mean": 0.46, "standard_deviation": 0.17, "sites": 6}, "bonds_of_the_added_Te": {"O": {"mean_number": 4.2, "mean_length_angstrom": 2.13}, "Ga": {"mean_number": 0.3, "mean_length_angstrom": 2.79}}, "formation_energy_in_r2scan_ev": {"mean": 5.07, "standard_deviation": 0.37, "sites": 6}}], "film": {"cells": 6, "atoms_in_a_cell": {"Ga": 42, "O": 63}, "atoms_of_all_its_cells_by_number_of_bonds_in_r2scan": {"Ga": {"4": 111, "5": 120, "6": 21}, "O": {"2": 10, "3": 322, "4": 46}}, "density_in_r2scan_rvv10_g_per_cm3": 5.35, "static_dielectric_constant_in_r2scan": 11.3, "electronic_dielectric_constant_in_r2scan": 3.55, "gap_in_hse06_ev": 3.75, "gap_in_r2scan_ev": 2.55, "cells_found_to_trap_one_hole_stably_with_nothing_added_in_hse06": "6 of 6", "level_of_that_hole_above_valence_edge_in_hse06_ev": {"mean": 0.84, "standard_deviation": 0.19, "sites": 6}, "cells_found_to_trap_one_electron_stably_with_nothing_added_in_hse06": "0 of 6"}, "run_times": ["a batch of r²SCAN relaxations in our DFT code, 160 runs (105 atoms): 14 to 1,524 s each on 16 vCPUs (AMD EPYC).", "a batch of r²SCAN single points in our DFT code, 6 runs (105 atoms): 9 to 13 s each on 16 vCPUs (AMD EPYC).", "a batch of HSE06 relaxations in our DFT code, 45 runs (105 atoms): 89 to 730 s each on 16 vCPUs (AMD EPYC).", "a batch of HSE06 single points in our DFT code, 12 runs (105 atoms): 29 to 751 s each on 16 vCPUs (AMD EPYC)."]}